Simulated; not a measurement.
{"material": "amorphous Al₀.₇Ti₀.₃O₁.₆₅ on monolayer WSe₂", "family": "amorphous insulators on monolayer channels", "design": {"channel": "WSe2", "host": "Al", "guest": "Ti", "share": 0.3, "nitrogen": 0}, "what": "one cell of amorphous Al₀.₇Ti₀.₃O₁.₆₅", "formula": "Al30Ti13O71", "method": "Quenched from the melt with the learned potential PET-MAD, which also gave the vibrations, and relaxed with its cell in r²SCAN (our DFT code). The gap with vibrations is from one snapshot, so its difference from the gap at rest is noisy. A gap is at Γ. It passes over one filled level for every 20 anions, and up to as many empty ones that are spread over fewer than ten atoms. The optical permittivity is from r²SCAN in VASP.", "check_against_measurements": {"summary": "This method failed its check, against 20 barriers for holes by photoemission on MoS₂ and WS₂ of one or more layers. A change of insulator was 1.31 eV off (root mean square), where 0.5 was allowed and predicting no change gives 1.28. The values were 1.0 eV off, and the worst, one each of TiO₂ and ZnO, 2.5 eV. Three changes of channel on silica were 0.95 eV off, against 0.57. Six conduction edges by internal photoemission were from 0.4 eV too low to 1.4 eV too high. These figures are from before hydrogen was tethered to the anions in the melt. The channel's gap, which the barrier for electrons subtracts, is unchecked, as are the density, the permittivity and the bonds.", "properties": {}}, "caveats": ["By our own rule, a cell is partly crystallised if its cations' strongest Bragg peak is over half a perfect crystal's. Glassy ones have 0.15 to 0.4 of it, and some lie between.", "The hybrid's gaps of these glasses can miss those of real films by about 2 eV either way. Silica's is 9.9 eV against a measured 8.9 (Afanas'ev and Stesmans, 2000)."], "quench_ps": 14.1, "partly_crystallised": false, "density_g_cm3": 3.136, "optical_permittivity_zz": 3.338, "gap_ev": {"r2scan": 3.48, "hse06": 4.801, "dielectric_dependent_pbe0": 6.091, "dielectric_dependent_pbe0_with_vibrations": 6.02}, "cations": {"Al": {"anions_around": 4.567, "median_bond_angstrom": 1.807}, "Ti": {"anions_around": 5.385, "median_bond_angstrom": 1.944}}, "largest_force_left_ev_angstrom": 0.042, "structure_from_learned_potential": {"lattice_angstrom": [[11.114, 0.0, 0.0], [0.0, 11.114, 0.0], [0.0, 0.0, 11.114]], "sites_fractional": [["Al", 0.8162, 0.5365, 0.2026], ["O", 0.1042, 0.3097, 0.6554], ["O", 0.9429, 0.4538, 0.1574], ["O", 0.3891, 0.2942, 0.9876], ["O", 0.0484, 0.593, 0.3582], ["O", 0.6782, 0.8731, 0.6086], ["Al", 0.2086, 0.6267, 0.3083], ["Al", 0.9164, 0.6219, 0.4471], ["O", 0.9835, 0.2112, 0.8201], ["Ti", 0.0481, 0.4356, 0.2897], ["O", 0.0281, 0.4636, 0.7915], ["O", 0.6063, 0.3486, 0.9855], ["Ti", 0.3519, 0.8244, 0.4756], ["Ti", 0.8588, 0.8209, 0.5995], ["O", 0.5186, 0.7997, 0.453], ["O", 0.5196, 0.4638, 0.785], ["O", 0.6495, 0.1198, 0.5908], ["Ti", 0.5819, 0.9708, 0.5144], ["O", 0.7304, 0.2732, 0.777], ["O", 0.3981, 0.1684, 0.4058], ["Al", 0.5668, 0.7196, 0.9575], ["Al", 0.106, 0.3176, 0.8294], ["O", 0.9055, 0.5307, 0.5867], ["O", 0.7356, 0.0066, 0.1239], ["Al", 0.0274, 0.1295, 0.2929], ["Al", 0.5796, 0.4634, 0.0874], ["O", 0.514, 0.3781, 0.3476], ["O", 0.867, 0.3621, 0.9605], ["O", 0.0992, 0.0001, 0.7646], ["O", 0.1653, 0.7507, 0.2132], ["O", 0.7251, 0.247, 0.3655], ["O", 0.689, 0.4447, 0.1978], ["O", 0.419, 0.975, 0.541], ["O", 0.1139, 0.1334, 0.4266], ["Al", 0.1821, 0.9055, 0.2275], ["Al", 0.758, 0.5001, 0.628], ["O", 0.6471, 0.611, 0.6031], ["O", 0.0408, 0.3782, 0.4543], ["O", 0.8255, 0.7852, 0.7577], ["Al", 0.2379, 0.0892, 0.7701], ["Al", 0.6368, 0.6901, 0.4617], ["O", 0.6919, 0.8259, 0.9611], ["Ti", 0.2872, 0.0798, 0.4681], ["O", 0.2694, 0.9329, 0.367], ["O", 0.1404, 0.722, 0.7737], ["O", 0.6207, 0.5865, 0.0041], ["Al", 0.5325, 0.2044, 0.0147], ["Al", 0.4458, 0.526, 0.3009], ["O", 0.3172, 0.4997, 0.4001], ["O", 0.3654, 0.6622, 0.2452], ["Al", 0.8366, 0.2054, 0.9047], ["Al", 0.6718, 0.4206, 0.3652], ["Al", 0.7509, 0.2315, 0.5246], ["Ti", 0.3144, 0.4973, 0.5607], ["O", 0.3036, 0.9577, 0.8473], ["Al", 0.6502, 0.9889, 0.9855], ["O", 0.4017, 0.6225, 0.6152], ["O", 0.5604, 0.7264, 0.7976], ["Al", 0.194, 0.8703, 0.7656], ["Al", 0.6746, 0.8389, 0.7707], ["Al", 0.148, 0.7117, 0.5883], ["O", 0.2237, 0.6543, 0.9991], ["Al", 0.8964, 0.4917, 0.8762], ["O", 0.7634, 0.502, 0.7891], ["O", 0.0413, 0.2702, 0.2268], ["O", 0.2824, 0.9067, 0.1059], ["O", 0.5627, 0.1926, 0.1816], ["O", 0.8209, 0.0585, 0.8019], ["O", 0.6799, 0.1441, 0.9488], ["O", 0.793, 0.7317, 0.4579], ["O", 0.1609, 0.5517, 0.6047], ["O", 0.259, 0.4686, 0.8421], ["O", 0.4947, 0.0378, 0.0156], ["O", 0.2424, 0.2304, 0.8283], ["O", 0.2453, 0.8402, 0.6185], ["O", 0.3586, 0.3634, 0.64], ["Al", 0.0501, 0.239, 0.5261], ["O", 0.6033, 0.9735, 0.817], ["Ti", 0.6298, 0.1344, 0.766], ["Ti", 0.1421, 0.5937, 0.8819], ["Ti", 0.8568, 0.7522, 0.0036], ["O", 0.3106, 0.2592, 0.2052], ["O", 0.8739, 0.0868, 0.2758], ["O", 0.5877, 0.5791, 0.3642], ["Ti", 0.3718, 0.3481, 0.8046], ["O", 0.1866, 0.4818, 0.2138], ["O", 0.8233, 0.6813, 0.1414], ["O", 0.9307, 0.8858, 0.036], ["O", 0.9021, 0.1949, 0.5736], ["O", 0.0651, 0.0061, 0.2027], ["O", 0.8256, 0.5155, 0.3604], ["O", 0.7053, 0.384, 0.5372], ["Al", 0.3808, 0.9355, 0.9883], ["Al", 0.9792, 0.3113, 0.0768], ["O", 0.2356, 0.7096, 0.4485], ["O", 0.6354, 0.0093, 0.367], ["Ti", 0.9478, 0.0799, 0.7138], ["O", 0.4348, 0.7832, 0.011], ["Al", 0.4507, 0.2512, 0.2839], ["O", 0.4312, 0.4646, 0.1454], ["Al", 0.3049, 0.7372, 0.1146], ["Al", 0.5267, 0.6025, 0.7069], ["Ti", 0.2843, 0.3667, 0.0964], ["Al", 0.652, 0.3977, 0.8447], ["O", 0.1201, 0.3467, 0.999], ["O", 0.9168, 0.1598, 0.0437], ["O", 0.9984, 0.7364, 0.5474], ["O", 0.2573, 0.1146, 0.6189], ["Al", 0.905, 0.0192, 0.1238], ["O", 0.4932, 0.2097, 0.7995], ["O", 0.959, 0.6256, 0.937], ["Ti", 0.7024, 0.1119, 0.2609], ["Al", 0.0398, 0.4511, 0.6173], ["O", 0.9232, 0.9639, 0.5917]]}, "structure_after_r2scan": {"lattice_angstrom": [[10.946, 0.164, -0.28], [0.164, 11.168, 0.225], [-0.28, 0.225, 11.137]], "sites_fractional": [["Al", 0.8091, 0.536, 0.1949], ["O", 0.0958, 0.3029, 0.663], ["O", 0.9363, 0.4523, 0.1529], ["O", 0.3843, 0.2836, 0.9998], ["O", 0.0431, 0.5954, 0.3525], ["O", 0.6725, 0.8786, 0.6092], ["Al", 0.2033, 0.6286, 0.3061], ["Al", 0.9105, 0.624, 0.4416], ["O", 0.9772, 0.2078, 0.8267], ["Ti", 0.0468, 0.438, 0.2896], ["O", 0.0324, 0.4611, 0.7947], ["O", 0.5978, 0.3454, 0.984], ["Ti", 0.3547, 0.8134, 0.484], ["Ti", 0.8508, 0.8168, 0.6026], ["O", 0.5135, 0.8006, 0.4394], ["O", 0.5215, 0.4693, 0.7812], ["O", 0.6456, 0.1251, 0.5901], ["Ti", 0.578, 0.9834, 0.5113], ["O", 0.7225, 0.2779, 0.779], ["O", 0.4322, 0.1342, 0.4092], ["Al", 0.5689, 0.7181, 0.955], ["Al", 0.0991, 0.3087, 0.8362], ["O", 0.9035, 0.5274, 0.5818], ["O", 0.7415, 0.0013, 0.1273], ["Al", 0.0356, 0.1272, 0.2972], ["Al", 0.5696, 0.4587, 0.0818], ["O", 0.5132, 0.369, 0.346], ["O", 0.86, 0.364, 0.9572], ["O", 0.1088, 0.0178, 0.7505], ["O", 0.1619, 0.757, 0.2094], ["O", 0.7276, 0.2421, 0.3629], ["O", 0.6833, 0.443, 0.1955], ["O", 0.42, 0.956, 0.5584], ["O", 0.1217, 0.1308, 0.4356], ["Al", 0.1909, 0.9069, 0.2279], ["Al", 0.7567, 0.4958, 0.6238], ["O", 0.6434, 0.6103, 0.5971], ["O", 0.0502, 0.3809, 0.4569], ["O", 0.8238, 0.7826, 0.7644], ["Al", 0.2526, 0.0992, 0.7669], ["Al", 0.6289, 0.6866, 0.4507], ["O", 0.6924, 0.8253, 0.9598], ["Ti", 0.3012, 0.0721, 0.4754], ["O", 0.274, 0.93, 0.3704], ["O", 0.1385, 0.7329, 0.7702], ["O", 0.619, 0.5766, 0.9936], ["Al", 0.5325, 0.1993, 0.0171], ["Al", 0.4397, 0.5164, 0.297], ["O", 0.3154, 0.4968, 0.3995], ["O", 0.361, 0.6562, 0.2451], ["Al", 0.8341, 0.2033, 0.905], ["Al", 0.6717, 0.4196, 0.3611], ["Al", 0.7486, 0.2292, 0.5214], ["Ti", 0.3105, 0.5193, 0.5557], ["O", 0.3093, 0.9582, 0.8446], ["Al", 0.6533, 0.9867, 0.9865], ["O", 0.4014, 0.6455, 0.6095], ["O", 0.5604, 0.7315, 0.7946], ["Al", 0.1956, 0.8794, 0.7573], ["Al", 0.6719, 0.8449, 0.7717], ["Al", 0.1416, 0.7185, 0.5877], ["O", 0.2209, 0.6632, 0.9984], ["Al", 0.9014, 0.4934, 0.8753], ["O", 0.7653, 0.5048, 0.7838], ["O", 0.0397, 0.2706, 0.2339], ["O", 0.288, 0.9069, 0.107], ["O", 0.5655, 0.1857, 0.1829], ["O", 0.8191, 0.0598, 0.8039], ["O", 0.6788, 0.1422, 0.9482], ["O", 0.7825, 0.7324, 0.4533], ["O", 0.1571, 0.5578, 0.6129], ["O", 0.2673, 0.477, 0.8588], ["O", 0.4979, 0.0339, 0.0168], ["O", 0.2449, 0.2356, 0.8305], ["O", 0.2323, 0.8488, 0.6101], ["O", 0.3458, 0.3848, 0.6456], ["Al", 0.0551, 0.2389, 0.5276], ["O", 0.6014, 0.9796, 0.8147], ["Ti", 0.6236, 0.1411, 0.7656], ["Ti", 0.143, 0.601, 0.8802], ["Ti", 0.8652, 0.7554, 0.9958], ["O", 0.3107, 0.2569, 0.2197], ["O", 0.8831, 0.0797, 0.282], ["O", 0.5824, 0.5718, 0.3607], ["Ti", 0.3721, 0.3585, 0.8086], ["O", 0.1801, 0.4831, 0.2123], ["O", 0.8228, 0.679, 0.1277], ["O", 0.9345, 0.8875, 0.0361], ["O", 0.9043, 0.191, 0.5705], ["O", 0.0736, 0.0124, 0.2016], ["O", 0.824, 0.5169, 0.3535], ["O", 0.7074, 0.3825, 0.5309], ["Al", 0.3844, 0.9331, 0.9905], ["Al", 0.9748, 0.3095, 0.0814], ["O", 0.2307, 0.7031, 0.4516], ["O", 0.6507, 0.0017, 0.3706], ["Ti", 0.9435, 0.0831, 0.7139], ["O", 0.438, 0.7793, 0.0131], ["Al", 0.4594, 0.2376, 0.29], ["O", 0.423, 0.464, 0.1398], ["Al", 0.3036, 0.7385, 0.1143], ["Al", 0.5307, 0.6103, 0.7045], ["Ti", 0.2811, 0.3592, 0.0983], ["Al", 0.6591, 0.4055, 0.8535], ["O", 0.1163, 0.3368, 0.0042], ["O", 0.9137, 0.1608, 0.0501], ["O", 0.9889, 0.7365, 0.5412], ["O", 0.2853, 0.1282, 0.6188], ["Al", 0.9105, 0.0163, 0.128], ["O", 0.4835, 0.2124, 0.8], ["O", 0.9663, 0.6243, 0.9338], ["Ti", 0.7116, 0.1049, 0.2637], ["Al", 0.0435, 0.4499, 0.6194], ["O", 0.916, 0.9568, 0.6054]]}, "run_times": ["r²SCAN and HSE06 on the channel in our DFT code, 2 runs (3 to 12 atoms): 24 to 45 s each on 16 vCPUs (AMD EPYC, Intel Xeon).", "melt, quench and vibrations of the glass with PET-MAD, 6 runs (114 atoms): 2,612 to 3,048 s each on 4 vCPUs (AMD EPYC).", "r²SCAN relaxation of the glass in our DFT code, 6 runs (114 atoms): 104 to 600 s each on 16 vCPUs (AMD EPYC, Intel Xeon).", "levels of the glass in our DFT code, once with HSE06 and twice with dielectric-dependent PBE0, 6 runs (114 atoms): 201 to 953 s each on 16 vCPUs (AMD EPYC).", "melt and quench of the film with PET-MAD, 16 runs (150 atoms): 995 to 2,243 s each on 4 vCPUs (AMD EPYC, Intel Xeon).", "relaxation of the sheet on the film with PET-MAD and D3, 16 runs (186 atoms): 412 to 1,109 s each on 4 vCPUs (AMD EPYC).", "r²SCAN+rVV10 relaxation of the stack in our DFT code, 16 runs (186 atoms): 77 to 430 s each on 16 vCPUs (AMD EPYC, Intel Xeon)."]}